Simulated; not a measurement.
{"formula": "Sr3Zr2O7", "space_group": "I4/mmm", "property": "point defect", "of": {"defect": "O vacancy", "site_is_one_of": [["O", "2b", 0, 0, 0.5], ["O", "4e", 0, 0, 0.3007], ["O", "8g", 0, 0.5, 0.0982]]}, "method": {"name": "r²SCAN supercell at one k-point, searched from several starting structures in PBEsol, corrected for its size, and set against HSE06's band edges", "program": "VASP 6.6.1, with our DFT code for the band edges and the permittivity, and pydefect 0.10.1 for the correction", "known_error": "Seven anion vacancies' levels were 0.6 eV from measured ones on average; formation energies were 0.5 eV off for Schottky and Frenkel pairs, nearly all in halides, and a like calculation of neutral oxygen vacancies was 0.8 eV off."}, "notes": ["The remaining notes are on the crystal's structure and ground state.", "The gap in r²SCAN is typically 20 to 30% too narrow, by our tests."], "caution": "Some of these results are doubtful; see the notes after them.", "structure": {"cell": {"a": 4.138, "c": 20.958}, "sites": [["Sr", "2a", 0, 0, 0], ["Sr", "4e", 0, 0, 0.1863], ["Zr", "4e", 0, 0, 0.3999], ["O", "2b", 0, 0, 0.5], ["O", "4e", 0, 0, 0.3007], ["O", "8g", 0, 0.5, 0.0982]], "relaxed_in": "r²SCAN", "starting_structure": "a calculated one from the Materials Project"}, "values": {"stable_charges": null, "transition_levels": null, "formation_energy_with_fermi_level_at_valence_band_top_eV": null, "formation_energy_with_fermi_level_in_mid_gap_eV": null}, "ground_state": {"method": "r²SCAN", "program": "our DFT code", "energy_above_hull_meV_per_atom": 37, "magnetic_order": "none"}, "notes_on_the_results": {"notes": ["By its imaginary polar vibration the perfect crystal would distort at 0 K, and these numbers are for the undistorted form.", "Charges from +2 to 0 were calculated, in a supercell of 108 atoms whose images lie 12.4 Å apart. There, at one mean-value k-point, away from Γ, VASP relaxed eight defect structures with PBEsol, and then, with r²SCAN, the best at each charge that the defect held. A relaxation stops, often at its first step in the second functional, once it is predicted to gain under 4 meV more in the first or 8 meV in the second, and that gain is counted. One that runs out of steps may have up to 50 meV left. The size correction (after Kumagai and Oba) uses a static permittivity taken as 25 to over 200 by axis. In our DFT code's perturbation theory with r²SCAN a polar vibration is imaginary, at 32i cm⁻¹, so the crystal has no static permittivity of its own, and that vibration is taken as real and very soft.", "The band edges are HSE06's, by our DFT code, 4.7 eV apart. Aligned by the mean electrostatic potential, HSE06's valence-band top lies 0.70 eV below r²SCAN's, and its conduction-band bottom 0.28 eV above r²SCAN's, whose gap is 3.77 eV with the supercell's settings. Unless it is said below, a deep level stays put while those edges move, so its depth changes by that edge's shift.", "The defect's levels aren't settled, since at a charge of 0 the whole cell rearranged. Started from the same rearrangement, the perfect supercell falls by 1.84 eV in PBEsol, so at the search's rough settings the crystal itself isn't stable.", "The study goes on without counting those runs of the defect, so none of the numbers below is settled. That leaves no calculated state at a charge of 0, though one there may be stable. It may lie far lower, so any formation energy below may be far too high, and any charge beyond those that were calculated is a guess. The perfect crystal itself may gain by the distortion that one of the defect's states sets off. As the Fermi level rises through the gap, the defect's charge goes from +2 to +1, then 0. (+2/+1) lies 3.17 eV above the valence-band top and 1.57 eV below the conduction-band bottom. (+1/0) isn't settled: at a charge of 0, a state that holds its electron may be missing. It isn't known whether the defect can turn negative.", "At a charge of +2, its nearest Zr (at first 2.08 Å away) moves about 0.1 Å outwards, and its nearest Sr (at first 2.40 Å away) moves about 0.1 Å outwards. At a charge of +1, with one unpaired electron and 33% of the atoms' spin on one Sr and one Zr, its nearest Zr (at first 2.08 Å away) moves about 0.1 Å outwards, and its nearest Sr (at first 2.40 Å away) moves about 0.1 Å outwards.", "Formation energy, not settled: −3.15 eV with the Fermi level in mid-gap (−7.90 eV at the valence-band top and 0.02 eV or less at the conduction-band bottom), under the conditions of growth that favour the defect most, with a chemical potential, counted from the element at 0 K, of −5.95 eV for O, in equilibrium with elemental Sr and solid SrO from the Materials Project. Under the conditions that favour it least, it costs 4.85 eV more. Where the energy is below zero, the defect would form until it had moved the Fermi level. These energies put the crystal 37 meV per atom above its competing phases of other formulas, so it is taken as level with them, which narrows the chemical potentials' range or fixes them.", "At a charge of +1 the defect can capture a hole from the valence-band top, which frees 3.17 eV. Its luminescence isn't settled, since its levels aren't, so these numbers are only for information. The atoms then move, by 9.5 amu^½ Å in mass-weighted distance, and give 0.72 eV to phonons, so the emission peaks at 2.46 eV. Of that relaxation, 0.41 eV is the correction for the cell's size, mostly for the ions' polarisation beyond it. The motion and its forces are only those within the cell. By the forces that set off that motion, the phonons' mean energy is 69 meV, and so the Huang–Rhys factor is 10. That makes the band 0.52 eV wide at half its height in the cold, and 0.56 eV at 300 K. The two states' parabolas cross 2.1 eV up, which is the classical barrier to capture without light. Any error in HSE06's gap passes into these energies.", "At a charge of 0 at least one starting structure didn't settle, or rearranged the whole cell, and is left out. It didn't settle on every site, so a lower one may have been missed.", "These further numbers aren't settled. A state at a charge of 0 isn't counted, since the whole cell rearranged. If it is counted, then by r²SCAN's own states, at +2, +1 and 0, (+1/0) lies 0.97 eV below the conduction-band bottom. A rearranged cell's energy may include the 1.84 eV that the perfect supercell gains too.", "The remaining notes are on the crystal's structure and ground state.", "Another structure of this formula, one built by analogy in space group Ccce, lies 21 meV per atom below the crystal."]}, "run_times": {"this_property": ["Our DFT code, r²SCAN single point (12 atoms, 64 k-points): 6 s on 4 vCPUs (AMD EPYC).", "Our DFT code, HSE06 single point with band energies (12 atoms, 49 k-points, bands at 2 k-points): 39 s on 16 vCPUs (AMD EPYC).", "Our DFT code, r²SCAN single point with band energies (12 atoms, 147 k-points, bands at 4 k-points): 7 s on 4 vCPUs (AMD EPYC).", "Our DFT code, r²SCAN DFPT Γ-point phonons, permittivity and Born charges with their ground state (12 atoms, 64 k-points, further k-points of its own for the field's response): 23 s on 16 vCPUs (AMD EPYC).", "pydefect, finite-size charge corrections, 9 runs: 2 to 5 s each on 4 vCPUs, summing to 28 s.", "Its runs, timed or not, include those on the perfect crystal, and any on an element, but not those behind its hull of competing phases."]}}